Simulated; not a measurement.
{"formula": "CaTiIrO6", "space_group": "P-31c", "property": "Mössbauer parameters", "of": {"nucleus": "193Ir"}, "method": {"name": "r²SCAN", "program": "dft", "known_error": "These runs use the DFT code's usual PAW data, as the ground state did."}, "notes": ["The hyperfine field rests on the calculated magnetic order, leaves out its orbital and dipolar parts, which can be as large, and isn't given as a value. It has hardly been tested at this nucleus, and may be several times off.", "Spin–orbit coupling is left out, which can move the gradients at and beside Ir. In our tests it moved some heavy elements' by next to nothing, and Bi's in Bi₂Se₃ by over half.", "The gradients are those of the magnetic state, whose order, uneven filling of the orbitals or slight distortion can give a site a gradient or an asymmetry that the structure's symmetry forbids.", "The gradient at Ir depends on how its open d shell is filled, which spin–orbit coupling, left out here, can change. In our tests on four salts of Fe with nearly degenerate d orbitals, the splittings were mostly 1.6 to 3 times too large.", "The remaining notes are on the crystal's structure and ground state.", "With spin–orbit coupling a gap in r²SCAN is usually too narrow, so it needn't be nearer the real one than the gap without.", "The magnetic orders were compared without spin–orbit coupling, which is strong on Ir, and can change which is lowest.", "r²SCAN can choose the wrong magnetic order, or give one to a crystal that really has none."], "caution": "The crystal's structure or ground state is in some doubt; see the notes after the results.", "values": {"sites": {"Ir": {"isomer_shift_mm_per_s": 0.82, "quadrupole_splitting_mm_per_s": 0.39, "Vzz_1e21_V_per_m2": 2.5, "asymmetry": 0.18, "Vzz_axis": "along c", "contact_hyperfine_field_T": null}}}, "structure": {"cell": {"a": 5.121, "c": 10.014}, "sites": [["Ca", "2b", 0, 0, 0], ["Ti", "2c", "1/3", "2/3", 0.25], ["Ir", "2d", "2/3", "1/3", 0.25], ["O", "12i", 0.0049, 0.3695, 0.6443]], "relaxed_in": "r²SCAN", "starting_structure": "a calculated one from the Alexandria database"}, "ground_state": {"method": "r²SCAN", "program": "dft", "energy_above_hull_meV_per_atom": 39, "magnetic_order": "antiferromagnetic", "kind_of_order_is_decided_in_this_method": null}, "notes_on_the_results": {"notes": ["The parameters are for atoms at rest. Velocities are for the γ ray of 73 keV. The splitting has the sign of eQVzz, for the ground level's tabulated quadrupole moment Q of +751 mb (Stone, IAEA, INDC(NDS)-0833, 2021).", "At Ir the calculation gives a contact hyperfine field of size 88.4 T.", "By Löwdin's projections in the DFT code, Ir's d orbitals hold 6.53 electrons, and dxy + dx²−y² − (dxz + dyz)/2 − dz² is −0.03, with z along the axis of Vzz. These counts move charge from anions to cations, so they compare only between sites with like neighbours, and to about 0.03 electron. A positive imbalance makes Vzz more positive, but uneven p orbitals, which aren't counted, often outweigh it.", "The isomer shift is against Ir metal, from the density at the nucleus by a straight line that is fitted to the measured shifts of 7 sites. So few sites make the known error itself unsure, and five of them are complex ions, which we calculated in salts of our own choice.", "The remaining notes are on the crystal's structure and ground state.", "The magnetic order is undecided, since the states that were compared may fill their orbitals differently.", "The ground state's band edges weren't searched for again with spin–orbit coupling, so its gap with that may be too wide.", "Without a U, the gap in r²SCAN of a compound with moments on an open d shell can be several times too narrow.", "We don't give a verdict on whether the magnetic order is decided, which is in doubt."]}, "run_times": {"this_property": ["r²SCAN single point with electric field gradients (36 atoms, 90 k-points, spin-polarised): 63 s on 16 vCPUs (Intel Xeon).", "r²SCAN single point (36 atoms, 90 k-points, spin-polarised): 36 s on 16 vCPUs (AMD EPYC).", "Together these used 26 vCPU-minutes."]}}